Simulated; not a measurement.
{"formula": "RhZn7", "space_group": "Fm-3m", "property": "plasma frequency and Fermi velocity", "method": {"name": "r²SCAN", "program": "The DFT code and BoltzTraP2 26.3.1", "known_error": "In our tests on 28 metals, its plasma frequencies missed the measured ones by 13% in the median and were mostly too high, most of all in the magnets Fe and FeSn, at 1.7 and 2.6 times the measured."}, "notes": ["BoltzTraP2 interpolated the bands from 72 irreducible k-points. The sums over the Fermi surface are at 300 K, without spin–orbit coupling. The plasma frequency is Drude's, unscreened. All electrons are taken to have one mean free path λ, which isn't calculated. Correlations that make electrons heavier are left out."], "structure": {"cell": {"a": 7.597}, "sites": [["Rh", "4a", 0, 0, 0], ["Zn", "4b", 0.5, 0.5, 0.5], ["Zn", "24d", 0, 0.25, 0.25]], "relaxed_in": "r²SCAN", "starting_structure": "a calculated one from the Alexandria database"}, "values": {"plasma_frequency_eV": 6.39, "rms_fermi_velocity_1e5_m_per_s": 8.21, "resistivity_times_mean_free_path_1e-16_ohm_m2": 10.6}, "ground_state": {"method": "r²SCAN", "program": "dft", "energy_above_hull_meV_per_atom": 45, "magnetic_order": "none"}, "notes_on_the_results": {"notes": ["On their own k-mesh, these sums have 0.32 states per eV and atom at the Fermi level."]}, "run_times": {"this_property": ["r²SCAN single point with band energies, 2 runs (8 atoms, 432 k-points): 8 s (bands at 35 k-points) and 10 s (bands at 72 k-points) on 4 vCPUs (AMD EPYC).", "r²SCAN single point with band energies (8 atoms, 432 k-points, bands at 320 k-points): 9 s on 16 vCPUs (AMD EPYC).", "BoltzTraP2, band interpolation and Boltzmann transport, 2 runs (8 atoms, 4 bands): 10 s (35 irreducible k-points) and 11 s (72 irreducible k-points) on 4 vCPUs (AMD EPYC).", "Together these used 5.0 vCPU-minutes."]}}